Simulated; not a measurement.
{"material": "amorphous Si₅₇Mg₄₃ oxide", "family": "silicate glasses and oxynitrides", "design": {"base": "Si", "second": "Mg", "second_percent": 43, "third": null, "third_percent": 0, "fourth": null, "fourth_percent": 0, "nitrogen": 0}, "nominal_atomic_percent": {"Mg": 16.73, "O": 61.09, "Si": 22.18}, "method": "One cell of this glass, which learned potentials quenched from the melt and DFT then relaxed. One cell's values scatter about the glass's. Springs kept the hot anions from pairing. So fast a quench leaves more disorder than a real glass has, and the composition may really crystallise or unmix. VASP then calculated the cells in r²SCAN+rVV10 at one k-point, without spin. A learned potential proposes how the ions follow a strain or a field, and directions in which it slides are pinned. That can leave one cell's modulus a fifth too high. The moduli are Voigt's averages, an upper bound. Neighbours are counted within 1.32 times the cation's usual distance to its three nearest anions, and their means are over the cations. The mean bond length averages each kind of bond's median. The formation energy is from the elements' crystals and molecules, with no correction. The electrons' responses are plain r²SCAN's. The spectrum is of independent electrons on a finer mesh, with the empty bands raised by HSE06's shift. Tauc's line is fitted where α is 30,000 to 200,000 per cm, and no gap is given where it ends well below the cells' lowest transitions. The index is at 633 nm, from ε∞ in a finite field, with that spectrum's dispersion.", "check_against_measurements": {"summary": "Against measurements on dense films and bulk glasses of oxides and oxynitrides, this method's mean error, and its root-mean-square error in a change, were: density 1% low and 5% (45 cases); Young's modulus 18% low and 21% (29 cases); index 1% high and 3% (34 cases); dielectric constant κ 3% low and 37% (76 cases); Tauc gap 13% low and 23% (31 cases, and 1 with no value). Over amorphous materials of all sorts, they were 1% high and 2% for 50 bond lengths, and 1% high and 13% for 53 coordination numbers. No formation energy or thermal conductivity was compared.", "properties": {"density": {"bar": "met", "least_change_taken_as_resolved": "12%"}, "Young's modulus": {"bar": "missed, with an error in a change of 21% (23% among films), against a bar of 11% and 64% for predicting no change", "least_change_taken_as_resolved": "26%"}, "refractive index": {"bar": "missed, with an error in a change of 4.1% among films, against a bar of 3.5% and 19% for predicting no change", "least_change_taken_as_resolved": "7%"}, "dielectric constant κ": {"bar": "missed, with an error in a change of 37% (45% among films), against a bar of 15% and 90% for predicting no change", "least_change_taken_as_resolved": "57%"}, "Tauc gap": {"bar": "missed, with an error in a change of 23%, against a bar of 9% and 39% for predicting no change", "least_change_taken_as_resolved": "26%"}, "mean bond length": {"bar": "missed, with an error in a change of 2.7% among films, against a bar of 2% and 22% for predicting no change", "least_change_taken_as_resolved": "4%"}, "mean coordination number": {"bar": "missed, with an error in a change of 13% (15% among films), against a bar of 10% and 69% for predicting no change", "least_change_taken_as_resolved": "17%"}}}, "atoms_in_the_cell": {"Mg": 16, "O": 60, "Si": 22}, "density_g_per_cm3": 2.554, "youngs_modulus_gpa": 70.187, "mean_coordination": 4.368, "mean_bond_length_angstrom": 1.825, "formation_energy_ev_per_atom": -2.964, "static_dielectric_constant": 6.11, "refractive_index": 1.544, "tauc_gap_ev": 5.61, "bulk_modulus_gpa": 48.619, "shear_modulus_gpa": 27.865, "electronic_dielectric_constant": 2.352, "hse06_gap_between_levels_at_gamma_ev": 5.394, "failures": [], "structure_from_the_learned_potential": {"cubic_cell_side_angstrom": 10.968, "positions_angstrom": {"Mg": [[8.072, 1.802, 7.585], [0.15, 3.645, 7.953], [5.394, 5.103, 0.325], [9.889, 1.738, 10.449], [6.575, 7.914, 2.314], [2.783, 9.753, 9.484], [2.474, 6.507, 9.555], [3.137, 7.416, 1.577], [6.349, 10.018, 9.54], [3.346, 3.515, 5.68], [2.721, 0.833, 7.287], [8.833, 4.119, 1.088], [1.477, 2.577, 3.02], [6.172, 4.139, 6.756], [4.906, 2.583, 2.076], [6.812, 6.725, 5.653]], "O": [[5.32, 4.462, 2.235], [4.915, 4.422, 4.875], [6.838, 10.728, 5.13], [10.875, 1.4, 3.978], [7.037, 3.339, 8.462], [3.377, 5.919, 3.233], [4.228, 4.145, 7.37], [1.981, 3.927, 4.322], [5.094, 2.446, 0.169], [10.444, 5.299, 0.43], [1.5, 6.389, 5.123], [7.822, 5.004, 5.81], [2.799, 3.876, 9.798], [9.779, 9.993, 4.463], [9.548, 3.718, 4.288], [6.875, 2.235, 6.014], [5.546, 8.76, 6.386], [10.862, 0.37, 6.454], [0.77, 5.572, 2.731], [9.978, 7.236, 9.508], [9.502, 3.013, 6.852], [3.104, 8.498, 5.43], [7.138, 10.477, 7.77], [1.467, 8.254, 9.323], [3.516, 1.513, 5.551], [0.285, 7.569, 7.114], [8.156, 1.538, 3.722], [3.508, 10.01, 7.596], [7.962, 8.533, 5.822], [1.545, 3.645, 1.175], [5.773, 8.03, 9.382], [10.227, 9.533, 8.385], [1.973, 2.952, 7.39], [0.768, 5.369, 8.991], [10.466, 5.209, 6.279], [2.33, 8.537, 2.85], [0.43, 2.739, 9.952], [9.628, 0.997, 8.705], [2.657, 1.516, 10.93], [4.649, 10.879, 10.063], [3.239, 1.801, 2.89], [3.956, 10.389, 3.902], [10.049, 7.373, 4.791], [3.944, 1.883, 8.68], [8.213, 8.266, 3.147], [5.916, 6.652, 3.822], [4.475, 5.851, 9.662], [5.557, 1.525, 3.73], [7.298, 4.954, 10.859], [5.205, 6.977, 1.112], [1.331, 0.193, 8.623], [2.035, 6.183, 0.502], [1.466, 10.378, 4.594], [8.375, 2.761, 10.688], [9.241, 4.675, 9.136], [3.789, 7.393, 7.753], [6.319, 9.195, 0.57], [9.884, 2.669, 1.964], [3.607, 8.504, 10.867], [6.147, 6.155, 7.428]], "Si": [[0.972, 5.238, 1.178], [0.075, 6.66, 5.83], [5.19, 8.196, 0.003], [5.136, 6.738, 8.491], [1.934, 5.473, 3.886], [10.791, 0.055, 8.077], [2.685, 9.366, 4.119], [3.265, 3.343, 8.318], [8.993, 8.563, 4.464], [7.832, 3.936, 9.697], [3.938, 8.718, 6.779], [4.966, 5.354, 3.571], [1.831, 2.888, 10.674], [0.01, 10.957, 4.896], [6.887, 9.703, 6.382], [9.207, 4.224, 5.829], [10.356, 5.687, 9.727], [4.219, 1.425, 10.27], [3.986, 1.017, 4.098], [0.05, 8.15, 8.607], [9.548, 2.317, 3.492], [6.874, 1.325, 4.719]]}}, "structure_relaxed_by_dft": {"cubic_cell_side_angstrom": 10.854, "positions_angstrom": {"Mg": [[7.953, 1.733, 7.498], [0.067, 3.518, 7.873], [5.353, 5.025, 0.322], [9.786, 1.7, 10.518], [6.517, 7.926, 2.323], [2.713, 9.675, 9.446], [2.43, 6.4, 9.382], [3.123, 7.321, 1.516], [6.367, 9.959, 9.477], [3.293, 3.451, 5.594], [2.554, 0.825, 7.206], [8.703, 4.044, 1.105], [1.449, 2.533, 2.955], [6.085, 4.072, 6.647], [4.858, 2.554, 2.033], [6.761, 6.642, 5.609]], "O": [[5.324, 4.413, 2.216], [4.868, 4.382, 4.832], [6.753, 10.573, 5.057], [10.791, 1.403, 3.999], [6.916, 3.262, 8.356], [3.362, 5.866, 3.167], [4.142, 4.142, 7.272], [1.946, 3.882, 4.249], [5.083, 2.518, 0.125], [10.305, 5.21, 0.4], [1.5, 6.338, 5.079], [7.714, 4.921, 5.68], [2.755, 3.861, 9.691], [9.682, 9.965, 4.721], [9.404, 3.695, 4.086], [6.785, 2.197, 5.914], [5.466, 8.694, 6.406], [0.233, 0.44, 6.521], [0.733, 5.571, 2.696], [9.802, 7.134, 9.38], [9.392, 2.886, 6.643], [3.092, 8.364, 5.346], [7.114, 10.445, 7.695], [1.425, 8.15, 9.229], [3.463, 1.45, 5.475], [0.215, 7.523, 7.005], [8.084, 1.454, 3.629], [3.348, 9.905, 7.522], [7.876, 8.413, 5.842], [1.544, 3.629, 1.188], [5.746, 7.968, 9.28], [10.091, 9.472, 8.312], [1.906, 2.882, 7.301], [0.738, 5.299, 8.826], [10.334, 5.128, 6.147], [2.264, 8.4, 2.779], [0.399, 2.717, 9.889], [9.539, 1.06, 8.667], [2.681, 1.52, 0.006], [4.673, 10.794, 9.966], [3.191, 1.754, 2.818], [3.958, 10.221, 3.794], [9.919, 7.301, 4.673], [3.896, 1.864, 8.562], [8.104, 8.457, 3.156], [5.894, 6.617, 3.79], [4.441, 5.788, 9.592], [5.497, 1.487, 3.643], [7.25, 4.936, 10.724], [5.192, 6.926, 1.117], [1.324, 0.209, 8.793], [1.997, 6.137, 0.447], [1.482, 10.261, 4.494], [8.212, 2.68, 10.619], [9.144, 4.526, 8.982], [3.725, 7.289, 7.694], [6.324, 9.134, 0.572], [9.852, 2.494, 1.85], [3.595, 8.462, 10.774], [6.112, 6.074, 7.357]], "Si": [[0.942, 5.205, 1.15], [0.049, 6.589, 5.736], [5.173, 8.144, 0.01], [5.099, 6.662, 8.416], [1.916, 5.433, 3.828], [10.723, 0.098, 8.127], [2.672, 9.223, 4.035], [3.2, 3.313, 8.214], [8.9, 8.552, 4.495], [7.719, 3.848, 9.592], [3.849, 8.624, 6.732], [4.945, 5.315, 3.531], [1.814, 2.86, 10.579], [0.102, 0.039, 4.959], [6.81, 9.609, 6.351], [9.097, 4.139, 5.668], [10.214, 5.588, 9.582], [4.217, 1.447, 10.146], [3.937, 0.963, 4.019], [0.005, 8.066, 8.516], [9.467, 2.234, 3.398], [6.801, 1.277, 4.629]]}}, "run_times": ["melt and quench on the learned potential PET-MAD-S 1.6, 6 runs (98 to 100 atoms): 5,175 to 6,901 s each on 4 vCPUs (AMD EPYC).", "r²SCAN+rVV10 relaxation in VASP, 6 runs (98 to 100 atoms): 202 to 450 s each on 16 vCPUs (AMD EPYC, Intel Xeon).", "r²SCAN response to a field in VASP, 4 runs (98 to 100 atoms): 485 to 956 s each on 16 vCPUs (AMD EPYC, Intel Xeon).", "r²SCAN+rVV10 force constants in VASP, 4 runs (98 to 100 atoms): 389 to 696 s each on 16 vCPUs (AMD EPYC, Intel Xeon).", "r²SCAN+rVV10 elastic constants in VASP, 6 runs (98 to 100 atoms): 620 to 984 s each on 16 vCPUs (AMD EPYC, Intel Xeon).", "HSE06 levels in VASP, 4 runs (98 to 100 atoms): 87 to 128 s each on 16 vCPUs (AMD EPYC, Intel Xeon).", "r²SCAN optical spectrum in VASP, 4 runs (98 to 100 atoms): 309 to 447 s each on 16 vCPUs (AMD EPYC, Intel Xeon)."]}